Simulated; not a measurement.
{"material": "WSSe on MoS₂", "family": "stacked monolayers of transition-metal dichalcogenides", "design": {"first": "MoS2", "second": "WSSe"}, "what": "The band offsets of one monolayer on another. The barrier for an electron is the second sheet's conduction edge less the first's, and for a hole the first's valence edge less the second's. Where a sheet's two faces are of different elements, the one named last faces the other sheet. A polar sheet's free structure may be given either way up. No sheet's stability was tested. Structures are Cartesian, in Å.", "method": "Each free sheet is relaxed in r²SCAN+rVV10 within its structure type, after a rough relaxation in PBEsol. Its band edges against the vacuum are HSE06's, with r²SCAN's shift by spin–orbit coupling. A slightly strained common cell, relaxed in r²SCAN+rVV10, adds the dipole that joining makes. It stands for a twisted or incommensurate stack, on which the spacing and binding depend. The sheets' mixing of states and screening of each other are left out, as are excitons, and an alloy is one ordered cell. All is in VASP, without spin polarisation.", "check_against_measurements": {"summary": "Five measured barriers for electrons, all between dichalcogenides of Mo, W or Pt, were missed by 0.07 eV on average, and the difference between two that share a sheet by 0.13 eV, against 0.29 for predicting no change. Three are differences of excitons' energies that neglect their binding, so are probably too small (Baranowski 2017, Catanzaro 2023, Zhao 2024), one is converted from a valence offset (Li 2021, with Goryca 2019's gaps), and the only one from tunnelling spectra was missed by 0.26 eV (Zhang 2025). No polar sheet, no sheet of Zr, Hf or Pd, and no gap or binding energy was checked.", "properties": {"barrier for electrons": {"bar": "missed, with only five measured junctions and four independent changes, where it asks for six of each (their error in a change was 0.13 eV, against 0.29 for predicting none)", "least_change_taken_as_resolved": "0.3 eV"}}, "failed": {"barrier for holes": "an error in a change of 1.12 eV, against a bar of 0.35 and 1.07 for predicting no change, mostly through three doubtful measurements among nine"}}, "first": {"name": "MoS2", "formula": "MoS2", "structure_type": "trigonal prisms, like MoS₂", "edges_against_the_facing_vacuum_eV": {"r2SCAN": {"valence": -6.111, "conduction": -4.344}, "HSE06": {"valence": -6.361, "conduction": -4.207}, "HSE06_with_spin_orbit_shift": {"valence": -6.286, "conduction": -4.212}}, "edges_in_this_cell's_zone": ["K", "K"], "gap_eV": 2.074, "least_direct_gap_eV": 2.074, "vacuum_rise_from_far_to_facing_side_eV": 0.0, "before_relaxing": {"symbols": ["S", "Mo", "S"], "cell": [[3.1571, 0.0, 0.0], [-1.57855, 2.734129, 0.0], [0.0, 0.0, 17.153204]], "positions": [[-0.0, 1.822753, 7.0], [0.0, 0.0, 8.576602], [-0.0, 1.822753, 10.153204]]}, "relaxed": {"symbols": ["S", "Mo", "S"], "cell": [[3.174149, 0.0, 0.0], [-1.587075, 2.748894, 0.0], [0.0, 0.0, 17.111484]], "positions": [[-0.0, 1.832596, 7.0], [-0.0, 0.0, 8.555742], [-0.0, 1.832596, 10.111484]]}}, "second": {"name": "WSSe", "formula": "WSeS", "structure_type": "trigonal prisms, like MoS₂", "edges_against_the_facing_vacuum_eV": {"r2SCAN": {"valence": -5.272, "conduction": -3.432}, "HSE06": {"valence": -5.459, "conduction": -3.272}, "HSE06_with_spin_orbit_shift": {"valence": -5.229, "conduction": -3.325}}, "edges_in_this_cell's_zone": ["K", "K"], "gap_eV": 1.904, "least_direct_gap_eV": 1.904, "vacuum_rise_from_far_to_facing_side_eV": -0.709, "before_relaxing": {"symbols": ["S", "W", "Se"], "cell": [[3.1702, 0.0, 0.0], [-1.5851, 2.745474, 0.0], [0.0, 0.0, 17.387262]], "positions": [[0.0, 1.830316, 7.0], [0.0, 0.0, 8.583144], [0.0, 1.830316, 10.387262]]}, "relaxed": {"symbols": ["S", "W", "Se"], "cell": [[3.237731, 0.0, 0.0], [-1.618866, 2.803957, 0.0], [0.0, 0.0, 17.230382]], "positions": [[-0.0, 1.869305, 7.0], [-0.0, 0.0, 8.529773], [-0.0, 1.869305, 10.230382]]}}, "alignment": "type II, with electrons in MoS₂ and holes in WSSe, 1.09 eV apart", "barriers_from_first_into_second_eV": {"electron": 0.81, "hole": -0.98}, "stack": {"principal_strains": [[0.0101, 0.0101], [-0.0098, -0.0098]], "spacing_A": 3.501, "rigid_binding_meV_per_A2": 17.95, "rise_of_second_sheet_by_the_dipole_eV": -0.077, "before_relaxing": {"symbols": ["S", "Mo", "S", "S", "Mo", "S", "S", "Mo", "S", "S", "Mo", "S", "S", "Mo", "S", "S", "Mo", "S", "S", "Mo", "S", "S", "W", "Se", "S", "W", "Se", "S", "W", "Se", "S", "W", "Se", "S", "W", "Se", "S", "W", "Se", "S", "W", "Se"], "cell": [[8.482537, 0.0, 0.0], [-4.241268, 7.346093, 0.0], [0.0, 0.0, 23.680866]], "positions": [[3.635373, 0.699628, 7.0], [5.453059, 1.049442, 8.555742], [3.635373, 0.699628, 10.111484], [3.029477, 3.847954, 7.0], [4.847164, 4.197767, 8.555742], [3.029477, 3.847954, 10.111484], [0.605895, 1.74907, 7.0], [2.423582, 2.098884, 8.555742], [0.605895, 1.74907, 10.111484], [2.423582, 6.996279, 7.0], [0.0, 0.0, 8.555742], [2.423582, 6.996279, 10.111484], [0.0, 4.897396, 7.0], [1.817687, 5.247209, 8.555742], [0.0, 4.897396, 10.111484], [6.058955, 2.798512, 7.0], [-0.605895, 3.148325, 8.555742], [6.058955, 2.798512, 10.111484], [-3.029477, 5.946837, 7.0], [-1.211791, 6.296651, 8.555742], [-3.029477, 5.946837, 10.111484], [5.157163, 0.869628, 16.680866], [6.368955, 2.268884, 15.151093], [5.157163, 0.869628, 13.450484], [2.733582, 2.968511, 16.680866], [3.945373, 4.367767, 15.151093], [2.733582, 2.968511, 13.450484], [-2.113582, 7.166279, 16.680866], [3.339477, 1.219442, 15.151093], [-2.113582, 7.166279, 13.450484], [0.31, 5.067395, 16.680866], [1.521791, 6.466651, 15.151093], [0.31, 5.067395, 13.450484], [-0.295896, 1.91907, 16.680866], [0.915896, 3.318325, 15.151093], [-0.295896, 1.91907, 13.450484], [3.339477, 6.116837, 16.680866], [0.31, 0.17, 15.151093], [3.339477, 6.116837, 13.450484], [5.763059, 4.017953, 16.680866], [-1.507686, 5.417209, 15.151093], [5.763059, 4.017953, 13.450484]]}, "relaxed": {"symbols": ["S", "Mo", "S", "S", "Mo", "S", "S", "Mo", "S", "S", "Mo", "S", "S", "Mo", "S", "S", "Mo", "S", "S", "Mo", "S", "S", "W", "Se", "S", "W", "Se", "S", "W", "Se", "S", "W", "Se", "S", "W", "Se", "S", "W", "Se", "S", "W", "Se"], "cell": [[8.482537, 0.0, 0.0], [-4.241268, 7.346093, 0.0], [0.0, 0.0, 23.848751]], "positions": [[3.63544, 0.70048, 7.000724], [5.452769, 1.049287, 8.546221], [3.635355, 0.701063, 10.09539], [3.030142, 3.847506, 7.000391], [4.847768, 4.197831, 8.546772], [3.031331, 3.850251, 10.091616], [0.605684, 1.748126, 7.000348], [2.424113, 2.099298, 8.546362], [0.609432, 1.748388, 10.091365], [2.424581, 6.996396, 7.000624], [-2.8e-05, -0.000257, 8.547594], [2.421554, 6.998342, 10.093959], [7e-06, 4.897416, 7.0], [1.817979, 5.247693, 8.54599], [-0.001754, 4.896405, 10.086765], [6.058254, 2.798344, 7.000665], [-0.60599, 3.147243, 8.545799], [6.05881, 2.795273, 10.094226], [-3.030129, 5.947541, 7.000575], [-1.212641, 6.297305, 8.54641], [-3.030464, 5.945886, 10.094921], [5.156898, 0.870055, 16.848065], [6.368346, 2.26949, 15.307557], [5.158063, 0.870513, 13.591455], [2.733515, 2.967424, 16.84874], [3.944992, 4.367266, 15.306966], [2.732903, 2.965098, 13.594296], [-2.113587, 7.166843, 16.848153], [3.340307, 1.218862, 15.306898], [-2.112622, 7.167329, 13.592288], [0.309148, 5.067048, 16.848623], [1.522476, 6.467416, 15.307506], [0.311614, 5.068308, 13.598586], [-0.295783, 1.919169, 16.848513], [0.915919, 3.317573, 15.307848], [-0.299323, 1.920147, 13.594987], [3.340064, 6.116892, 16.848751], [0.309898, 0.169771, 15.306258], [3.339935, 6.114896, 13.593027], [5.763322, 4.018259, 16.848248], [-1.507986, 5.418015, 15.307146], [5.762519, 4.019067, 13.592734]]}}, "run_times": ["r²SCAN+rVV10 relaxation of a free sheet in VASP, on 10×10 k-points, 2 runs (3 atoms): 214 to 328 s each on 16 vCPUs (AMD EPYC, Intel Xeon).", "r²SCAN and HSE06 bands of a free sheet in VASP, on 18×18 k-points, 2 runs (3 atoms): 207 to 591 s each on 16 vCPUs (AMD EPYC).", "r²SCAN bands of a free sheet with spin–orbit coupling in VASP, on 36×36 k-points, 2 runs (3 atoms): 238 to 524 s each on 16 vCPUs (AMD EPYC).", "r²SCAN+rVV10 search for the stack's spacing in VASP, on 3×3 k-points (42 atoms): 1,466 s on 16 vCPUs (AMD EPYC).", "r²SCAN+rVV10 relaxation of the stack in VASP, on 3×3 k-points (42 atoms): 1,254 s on 16 vCPUs (AMD EPYC).", "r²SCAN+rVV10 energy and dipole of the stack in VASP, on 3×3 k-points (42 atoms): 401 s on 16 vCPUs (AMD EPYC).", "r²SCAN+rVV10 energy and dipole of the stack's lower sheet in VASP, on 3×3 k-points (21 atoms): 253 s on 16 vCPUs (AMD EPYC).", "r²SCAN+rVV10 energy and dipole of the stack's upper sheet in VASP, on 3×3 k-points (21 atoms): 248 s on 16 vCPUs (AMD EPYC)."]}